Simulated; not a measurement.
{"formula": "LiBaF3", "space_group": "Pm-3m", "property": "the electronic and static permittivities, Born charges and optical vibrations at Γ", "method": {"name": "the dielectric response, starting from the crystal as relaxed in HSEsol", "program": "our DFT code", "run_in": "HSEsol", "as_run": ["Our DFT code calculated the response to a field and the vibrations at Γ by perturbation theory in HSEsol, for the relaxed crystal."], "by_quantity": ["birefringence: HSEsol, of the electrons alone, at long wavelengths; in size", "refractive index: HSEsol, of the electrons alone, at long wavelengths"], "in_general": "Perturbation theory gives the electronic permittivity and, except in most magnets, the Born charges. Where it can't take the ground state's functional, another stands in. Harmonic vibrations give the ions' part. Against measurements, r²SCAN's electronic permittivity was typically 5% off (HSE06's 2%), at worst 31% high or 66% low, and the top frequency 3%. Across 120 crystals, r²SCAN's static permittivity was typically 4% off below 20, and 21% above. Our DFT code gives the electrons' response and force constants. A repeat uses VASP. Our own scripts take slopes where runs give only forces or Berry phases, impose symmetry and sum rules, find the modes, and apply Gonze and Lee's formulas."}, "notes": ["Our DFT code calculated the response to a field and the vibrations at Γ by perturbation theory in HSEsol, for the relaxed crystal."], "values": {"electronic_permittivity": 2.49, "static_permittivity": 13.7, "refractive_index": 1.579, "birefringence": 0, "lowest_optical_vibration_at_Γ_in_cm⁻¹": 136, "highest_vibration_at_Γ_without_the_longitudinal_shift_in_cm⁻¹": 386, "highest_vibration_at_Γ_with_the_longitudinal_shift_in_cm⁻¹": 511}, "structure": {"cell": {"a": 3.939}, "sites": [["Li", "1a", 0, 0, 0], ["Ba", "1b", 0.5, 0.5, 0.5], ["F", "3d", 0.5, 0, 0]], "relaxed_in": "HSEsol", "starting_structure": "a calculated one from the Materials Project"}, "notes_on_the_results": {"notes": ["Electronic permittivity ε∞, with the ions held: 2.49. Well below the gap and above the vibrations, the mean gives a refractive index of 1.579.", "Born charges in e, as means over directions: Li +1.06, Ba +2.74, F −1.27 (principal values −1.38, −1.38 and −1.03).", "Static permittivity, with the ions free and the cell held: 13.7. Of the 11.2 that the ions add to the mean, 9.89 comes from the vibration at 136 cm⁻¹ (kinetic energy 66% F and 31% Ba) and 1.25 from that at 386 cm⁻¹ (93% Li). The polar vibrations' mean frequency, weighted by what each adds and taken over inverse squares, is 144 cm⁻¹.", "Optical vibrations at Γ, without the longitudinal shift, in cm⁻¹: 136* (×3), 192 (×3), 329* (×3), 386* (×3). Those marked * are infrared-active. The lowest one's kinetic energy is 66% F and 31% Ba, and the highest one's 93% Li. With the field that a long polar wave brings, the highest frequency in any direction is 511 cm⁻¹, and that vibration's kinetic energy is 67% Li and 30% F."]}, "run_times": {"this_calculation": ["Our DFT code, HSEsol DFPT Γ-point phonons with their ground state (5 atoms, 128 k-points): 89 s on 16 vCPUs (AMD EPYC).", "Our DFT code, HSEsol single point (5 atoms, 54 k-points): 7 s on 16 vCPUs (AMD EPYC).", "Our DFT code, HSEsol DFPT permittivity and Born charges with their ground state (5 atoms, 54 k-points, 96-point k-mesh for the field's response in a reduced basis, 3×3×3 k-mesh for the exact exchange in that response): 65 s on 16 vCPUs (AMD EPYC).", "Together these used 43 vCPU-minutes."]}}